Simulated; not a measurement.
{"formula": "NaAsS2", "space_group": "P2_1/c", "property": "relaxed structure and ground state", "method": {"name": "optB88-vdW", "program": "VASP 6.6.1", "in_general": "The crystal is relaxed with density functional theory in VASP, a plane-wave PAW code, using optB88-vdW, a nonlocal van der Waals functional, with spin. DFT starts from a learned potential's guess (PET-MAD or PET-OMat) where that lies near the starting structure, and from the starting structure too where the guess goes far. A few collinear magnetic orders are tried wherever a moment survives, and the relaxation keeps the starting symmetry unless such an order lowers it. All this is at 0 K, for perfectly ordered crystals, without zero-point energy, spin–orbit coupling or a Hubbard U. VASP gives the energies, forces and stresses, and our own optimiser moves the atoms and the cell, with the stress corrected for the finite cutoff."}, "values": {"volume_Å3_per_atom": 23.25, "density_g_per_cm3": 2.89, "formation_energy_eV_per_atom": -0.691, "band_gap_eV": 1.22, "least_direct_gap_eV": 1.29, "magnetic_order": "none"}, "structure": {"cell": {"a": 5.762, "b": 11.479, "c": 5.624, "beta": 89.93}, "sites": [["Na", "4e", -0.0013, 0.1241, 0.2617], ["As", "4e", 0.4445, 0.1435, 0.7426], ["S", "4e", 0.0639, 0.1251, 0.7633], ["S", "4e", 0.4952, 0.6557, 0.1766]], "relaxed_in": "optB88-vdW", "starting_structure": "a measured one from the Crystallography Open Database", "before_relaxation": {"space_group": "P2_1/c", "cell": {"a": 5.859, "b": 11.291, "c": 5.569, "beta": 92.95}, "sites": [["Na", "4e", 0.0095, 0.1246, 0.2687], ["As", "4e", 0.4606, 0.1416, 0.7779], ["S", "4e", 0.0922, 0.1242, 0.7753], ["S", "4e", 0.4768, 0.6607, 0.1303]]}}, "measured": ["Measured at an unlisted temperature: a = 5.859 Å, b = 11.291 Å, c = 5.569 Å and β = 92.95° (Palazzi and Jaulmes, Acta Crystallographica B 33, 908, 1977; COD 2107325). The relaxed volume is 1.1% larger. In the measured cell, the relaxed fractional coordinates put every atom within 0.28 Å of its measured place."], "notes_on_the_results": {"notes": ["Relaxed NaAsS₂: space group P2_1/c, 16 atoms in the primitive cell, 23.25 Å³ per atom, 2.89 g/cm³", "Neighbours: Na has 6 S at 2.83 to 2.96 Å [NaS₆ octahedron, angles 76 to 104°]. As has 3 S (1 at 2.21, 1 at 2.37 and 1 at 2.39 Å) [AsS₃ trigonal pyramid]. S1 has 1 As at 2.21 Å and 4 Na at 2.83 to 2.90 Å. S2 has 2 As at 2.37 and 2.39 Å (103° apart) and 2 Na at 2.89 and 2.96 Å. The shortest Na–Na distance is 3.91 Å.", "DFT ends in this structure both from the starting structure and from a learned potential's guess.", "Formation energy: −0.691 eV per atom, from bcc Na (space group Im-3m), grey As (space group R-3m) and orthorhombic S₈ (space group Fddd).", "Magnetism: no moments survive from a start with parallel spins.", "Band gap (optB88-vdW): 1.22 eV, indirect, from a point near k = (0.28, 0, −0.25) to the zone-boundary point k = (0.5, 0, 0). The least direct gap is 1.29 eV, at the zone-boundary point k = (0.5, 0, 0). Here k is in the reciprocal axes of the conventional cell."]}, "run_times": {"this_calculation": ["VASP, optB88-vdW single point, 3 runs (16 atoms): from 85 s (18 k-points, spin-polarised, light settings) to 1.8 min (16 k-points, spin-polarised, light settings) on 32 vCPUs (AMD EPYC), summing to 4.7 min.", "The learned potential PET-OMat, finite-difference Hessian to precondition DFT's relaxation, 3 runs (16 atoms): 9 to 12 s each on 4 vCPUs (AMD EPYC), summing to 32 s.", "VASP, optB88-vdW relaxation, 3 runs (16 atoms): from 2.1 min (8 k-points, 5 steps) to 3.3 min (16 k-points, 4 steps) on 32 vCPUs (AMD EPYC), summing to 8.1 min.", "VASP, optB88-vdW single point with band energies (16 atoms, 24 k-points, bands at 128 k-points): 82 s on 32 vCPUs (AMD EPYC).", "Together these used 7.6 vCPU-hours."]}}